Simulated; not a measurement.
{"formula": "V3Al", "space_group": "P4/mmm", "property": "magnetic moments under pressure", "method": {"name": "r²SCAN, from cells of slightly less and more volume with the shape and atoms relaxed, at 0 K", "program": "dft", "known_error": "In our tests of r²SCAN on three strongly magnetic metals, the net moment's fall with pressure was within 12% of the measured one in two of them, but three times too small in YFe₂, and in 29 crystals whose d ln m/d ln V was 1 or more, another meta-GGA found no magnetic order in half, and typically differed by a factor of two in the rest."}, "notes": ["r²SCAN can give V, Cr or Mn moments that are too large, or that the real metal lacks, and may then make it far too soft. In one test, on ten metals in which a third or more of the atoms were of those elements and had at least 1 μB, three bulk moduli were 24 to 43% below the measured ones, and the rest within 18%.", "The remaining notes are on the crystal's structure and ground state.", "r²SCAN can give a metal moments that are too large, or that the real one lacks, and can choose the wrong order.", "r²SCAN's large moments on V made several metals' volumes over 5% too large in our tests."], "caution": "The crystal's structure or ground state is in some doubt; see the notes after the results.", "values": {"log_moment_slope_with_log_volume": 2.29, "hydrostatic_bulk_modulus_GPa": 138}, "structure": {"cell": {"a": 3.078, "c": 5.985}, "sites": [["V", "1a", 0, 0, 0], ["V", "2h", 0.5, 0.5, 0.2296], ["Al", "1b", 0, 0, 0.5]], "relaxed_in": "r²SCAN", "starting_structure": "a guess, made by putting other elements into another crystal's structure, and relaxing or resizing it with learned potentials"}, "ground_state": {"method": "r²SCAN", "program": "dft", "energy_above_hull_meV_per_atom": 47, "magnetic_order": "antiferromagnetic"}, "notes_on_the_results": {"notes": ["With 2% less and more volume (steps of 0.02 in ln V), and the shape and atoms relaxed, in the same magnetic order, the pressure changes by +2.87 and −2.64 GPa, which is a bulk modulus of 138 GPa. Each 1% of volume changes a by 0.30% and c by 0.40%.", "The integral of the spin density's size, which is 1.05 μB per atom, changes by −4.70% when squeezed and by +4.48% when stretched, so d ln m/d ln V is 2.29.", "The remaining notes are on the crystal's structure and ground state.", "The crystal lies 47 meV per atom above another structure of this formula, one from our own calculations in space group Fm-3m."]}, "run_times": {"this_property": ["r²SCAN relaxation in a fixed cell, 5 runs (8 atoms, 768 k-points, spin-polarised): from 7 s (1 step) to 30 s (3 steps) on 16 vCPUs, summing to 81 s."]}}